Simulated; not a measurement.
{"material": "amorphous C₅₂H₄₈ at 1.693 g/cm³", "nominal_atomic_percent": {"C": 52.0, "H": 48.0}, "how_its_cells_were_made": "Learned potentials (NEPs) cooled 6 melts of about 150 atoms (starting temperature 3900 to 4000 K) at 8.8 to 35 K/ps, at the stated density. Of several coolings of each, the amorphous one of lowest energy was annealed by the learned potential PET-MAD. The amorphous ones were 6 from NEP89. VASP, in r²SCAN+rVV10 without spin, then relaxed each glass's atoms at 0 K. Springs hindered gas molecules from forming while it was hot. The density is an input. So fast a quench leaves far more dangling bonds than a real film has, and the composition may really crystallise or unmix.", "remarks": ["Some of these results are doubtful; see the notes after them."], "cells": 6, "density": {"method": "It's an input.", "g_per_cm3": 1.69}, "pressure": {"method": "The static pressure at that density, in r²SCAN+rVV10 by our DFT code.", "known_error": "It was within 1.5 GPa of VASP's in 19 films. It depends on the quench, and isn't a prediction of a deposited film's stress.", "gpa": 5.6}, "thermal_conductivity": {"method": "Calculated by the harmonic theory of Allen and Feldman, in r²SCAN+rVV10 without spin, by our plane-wave PAW DFT code. That relaxed each cell's atoms again at its volume, to 0.003 eV/Å, and found its force constants by perturbation theory, at 500 eV and the k-point (¼, ¼, ¼). They were interpolated to 4×4×4 wavevectors, with the long-ranged forces of the Born charges. Those forces are left out in cells 2, 3, 5 and 6, where the filled and empty levels at that k-point, which may be a defect's, lie within 0.5 eV, and the levels there are smeared by 0.05 eV. A mode's diffusivity sums its couplings to the others by the heat flux, and we gave that sum's delta function a Gaussian's standard deviation of 2.4 to 2.5 meV, which is four spacings of the lower half of the modes. The modes have Bose–Einstein statistics, and the structure is frozen at every temperature. Anharmonicity, the long free paths of sound waves, any electrons' heat and a film's interfaces are left out.", "known_error": "It failed its check, and can read far too low. For 17 films of silicon nitride, silicon and carbon at room temperature, it gave a median 0.7 of the measured value, and 0.4 to 1.0 for eight in ten. It told them apart no better than one constant does. Hydrogenated silicon came out at a third of the measured value, and a bulk diamond-like carbon at under a tenth. Three carbon films read 0.8 to 1.5 at room temperature, and 0.4 to 0.9 at 100 K.", "numerical_tests": "In tests on ten networks' cells, more k-points moved the value at 300 K by 1% or less, and the Born charges' forces by up to 3%. Twice the atoms raised silicon's by 11%. VASP's force constants, with our own sum, agreed within about 1% in one cell.", "at_300_k_w_per_m_k": 0.866, "its_standard_error_over_the_cells": 0.02, "by_cell_at_300_k_w_per_m_k": {"1": 0.85, "2": 0.873, "3": 0.96, "4": 0.822, "5": 0.882, "6": 0.808}, "thermal_diffusivity_at_300_k_mm2_per_s": 0.476, "by_temperature_w_per_m_k": {"100 K": 0.349, "150 K": 0.522, "200 K": 0.661, "250 K": 0.774, "300 K": 0.866, "400 K": 1.0, "500 K": 1.1, "600 K": 1.17}}, "minimum_thermal_conductivity": {"method": "Cahill and Pohl's formula, for comparison, with the speeds of sound from Voigt's averages of VASP's r²SCAN+rVV10 elastic constants. For those a learned potential proposed how the ions follow a strain.", "known_error": "For 17 films, the value at 300 K was a median 0.75 of the measured one, and 0.55 to 1.5 for eight in ten. It told them apart no better than one constant does.", "longitudinal_and_transverse_speeds_km_per_s": [8.64, 4.69], "at_300_k_w_per_m_k": 1.9, "at_high_temperature_w_per_m_k": 2.8}, "thermodynamics": {"method": "Our harmonic sums over the same r²SCAN+rVV10 modes of our DFT code, at constant volume.", "known_error": "They weren't checked against measurements. They leave out anharmonicity, expansion, the glass transition and the configurational entropy.", "heat_capacity_j_per_g_k": {"100 K": 0.266, "150 K": 0.462, "200 K": 0.662, "250 K": 0.867, "300 K": 1.08, "400 K": 1.47, "500 K": 1.81, "600 K": 2.09}, "vibrational_entropy_at_300_k_j_per_k_and_mole_of_atoms": 5.4, "zero_point_energy_mev_per_atom": 236.0}, "vibrations": {"method": "Our sums over the same harmonic r²SCAN+rVV10 modes and Allen–Feldman diffusivities of our DFT code, with the cells pooled. A participation ratio is 1 where all atoms share a mode's energy equally.", "known_error": "They weren't checked against measurements. In four cells of various glasses, VASP's wavenumbers agreed within about 5 cm⁻¹ (root mean square). So small a cell describes the lowest band poorly, and overstates a localised mode's participation ratio.", "columns": ["per cent of the modes", "their mean diffusivity in mm²/s", "per cent of the conductivity at 300 K", "their mean participation ratio at Γ", "per cent of the infrared intensity at Γ, by the Born charges of cells 1 and 4"], "by_wavenumber_per_cm": {"0 to 200": [5.4, 0.917, 34.8, 0.28, 0.3], "200 to 400": [9.9, 0.551, 33.5, 0.33, 1.6], "400 to 600": [9.2, 0.423, 18.1, 0.36, 4.9], "600 to 800": [8.4, 0.294, 7.7, 0.28, 6.5], "800 to 1000": [10.0, 0.175, 3.3, 0.25, 12.7], "1000 to 1200": [11.9, 0.125, 1.6, 0.23, 9.9], "1200 to 1400": [16.3, 0.09, 0.8, 0.19, 18.4], "1400 to 1600": [10.9, 0.047, 0.2, 0.1, 19.3], "1600 to 1800": [2.1, 0.014, 0.0, 0.04, 6.4], "2800 to 3000": [1.7, 0.001, 0.0, 0.01, 1.8], "3000 to 3200": [11.4, 0.005, 0.0, 0.02, 15.1], "3200 to 3400": [2.8, 0.002, 0.0, 0.01, 3.1]}}, "notes_on_the_results": {"remarks": ["The cells together hold free molecules, which a real film might lose: 1 C4H8."]}, "run_times": ["r²SCAN+rVV10 relaxation, perturbation theory with a field and Allen–Feldman sums in our DFT code, 2 runs (150 atoms): 696 to 772 s each on 16 vCPUs (AMD EPYC).", "r²SCAN+rVV10 relaxation, perturbation theory and Allen–Feldman sums in our DFT code, 4 runs (150 atoms): 591 to 749 s each on 16 vCPUs (AMD EPYC)."]}